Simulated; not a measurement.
{"formula": "SrZnSi2", "space_group": "Cmcm", "property": "relaxed structure and formation energy", "method": {"name": "r²SCAN", "program": "dft", "known_error": "On alloys and other crystals with few anions or none in our tests, it missed measured formation enthalpies by 0.05 eV per atom and volumes by 1.5% on average. Its competing phases and elements may have used any of our builds. Put on one zero, their energies agreed within 0.13 meV per atom in nine of ten, but about one magnetic run in fifty ended in another state."}, "notes": ["A learned potential took the relaxation's first steps, and DFT finished it. No distortion of lower symmetry was looked for, except any that an order of spins or orbitals brings, so the crystal may be unstable against one.", "The hull is built from a list of measured and predicted phases of these elements, in the same method. Most of those were relaxed by a learned potential and then loosely by DFT, which in a few left the potential's cell as it was.", "The states at the Fermi level are averaged over about 0.1 eV.", "A label such as Si1 counts that element's sites, in the structure's order.", "The formation energy is relative to fcc Sr (ferromagnetic in r²SCAN, unlike the real metal; the moments lower that metal by about 8 meV per Sr atom), hcp Zn and diamond Si.", "Our list of phases has no other structure of this formula, so none was compared."], "values": {"formation_energy_eV_per_atom": -0.335, "energy_above_hull_meV_per_atom": 69, "cohesive_energy_eV_per_atom": 3.49, "band_gap_eV": 0.0, "states_at_fermi_level_per_eV_per_atom": 0.26, "unenhanced_sommerfeld_coefficient_mJ_per_K2_per_mol_of_atoms": 0.61, "density_g_per_cm3": 4.22, "volume_Å3_per_atom": 20.57, "magnetic_order": "none", "dimensions_of_bonding": 3, "is_polar": false, "nearest_neighbours_Å": {"Si–Si": 2.4, "Zn–Si": 2.44, "Sr–Si": 3.26}, "neighbours": {"Sr": "10 Si at 3.26 to 3.48 Å and 4 Zn at 3.32 Å", "Zn": "5 Si (1 at 2.44, 2 at 2.47 and 2 at 2.62 Å) and 4 Sr at 3.32 Å", "Si1": "2 Si at 2.40 Å, 1 Zn at 2.44 Å and 6 Sr (4 at 3.29 and 2 at 3.33 Å)", "Si2": "4 Zn (2 at 2.47 and 2 at 2.62 Å), 4 Si at 3.07 Å and 4 Sr (2 at 3.26 and 2 at 3.48 Å)"}, "lowest_mixture_of_other_formulas": [{"formula": "Sr3Zn2Si4", "space_group": "C2/m", "share_of_atoms": 0.562, "formation_energy_eV_per_atom": -0.518, "structure_is_from": "Alexandria"}, {"formula": "SrZn2Si2", "space_group": "I4/mmm", "share_of_atoms": 0.312, "formation_energy_eV_per_atom": -0.361, "structure_is_by_analogy": true}, {"formula": "Si", "share_of_atoms": 0.125}], "energy_above_that_mixture_meV_per_atom": 69}, "structure": {"cell": {"a": 4.567, "b": 17.519, "c": 4.114}, "sites": [["Sr", "4c", 0, 0.1029, 0.25], ["Zn", "4c", 0, 0.3258, 0.25], ["Si", "4c", 0, 0.4649, 0.25], ["Si", "4c", 0, 0.7527, 0.25]], "relaxed_in": "r²SCAN", "before_relaxation": {"source": "a calculated one from the Alexandria database", "space_group": "Cmcm", "cell": {"a": 4.585, "b": 17.65, "c": 4.129}, "sites": [["Sr", "4c", 0, 0.102, 0.25], ["Zn", "4c", 0, 0.3265, 0.25], ["Si", "4c", 0, 0.4654, 0.25], ["Si", "4c", 0, 0.7533, 0.25]]}}, "notes_on_the_results": {"notes": ["No moments survive from a start with parallel spins.", "Its electrons could fill whole bands, but these overlap the next by at least 1.47 eV."]}, "run_times": {"relaxation_and_ground_state": ["The learned potential PET-MAD, first guess at the structure, which DFT may not use (8 atoms): 15 s on 4 vCPUs (AMD EPYC).", "r²SCAN single point, 4 runs (8 atoms): from 8 s (224 k-points, light settings) to 13 s (512 k-points) on 4 vCPUs (AMD EPYC), summing to 43 s.", "r²SCAN relaxation, 2 runs (8 atoms, 6 steps): 8 s (280 k-points) and 10 s (512 k-points) on 16 vCPUs (AMD EPYC).", "r²SCAN single point with band energies (8 atoms, 270 k-points, bands at 238 k-points): 7 s on 16 vCPUs (AMD EPYC).", "Together these used 11 vCPU-minutes."]}}